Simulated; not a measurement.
{"formula": "CdHfGeO5", "space_group": "C2/c", "property": "spin–orbit splittings at the band edges", "method": {"name": "r²SCAN with spin–orbit coupling", "program": "dft", "known_error": "In our tests on 11 semiconductors with no atom heavier than tellurium, r²SCAN's split-off energies were typically 5% under the measured ones (in Carrier and Wei, arXiv:cond-mat/0403409), while its gaps are usually too narrow, and its spin splittings have had only one test against measurement (Sakano et al., arXiv:1205.3005)."}, "notes": ["The bands, and so the gap, were made self-consistent with spin–orbit coupling, with no atom moved.", "The crystal has an inversion, which with time reversal keeps every level twofold, so no band's spins are split.", "Coordinates of k are in the reciprocal axes of the conventional cell.", "The remaining notes are on the crystal's structure and ground state.", "The gap in r²SCAN is typically 20 to 30% too narrow, by our tests."], "caution": "The crystal's structure or ground state is in some doubt; see the notes after the results.", "structure": {"cell": {"a": 6.844, "b": 8.957, "c": 7.52, "beta": 113.85}, "sites": [["Cd", "4e", 0, 0.3303, 0.25], ["Hf", "4a", 0, 0, 0], ["Ge", "4e", 0, 0.6763, 0.25], ["O", "4e", 0, 0.0878, 0.25], ["O", "8f", 0.1122, 0.2099, 0.6267], ["O", "8f", 0.1775, 0.4487, 0.9161]], "relaxed_in": "r²SCAN", "starting_structure": "a calculated one from the Alexandria database"}, "values": {"r²SCAN_gap_without_the_coupling_eV": 3.14, "r²SCAN_gap_with_the_coupling_eV": 3.14, "valence_top_at": "near k = (0.5, 0, −0.47)", "conduction_bottom_at": "Γ", "valence_spin_splitting_meV": 0, "valence_spin_splitting_coefficient_α_eV_Å": 0, "conduction_spin_splitting_meV": 0, "conduction_spin_splitting_coefficient_α_eV_Å": 0}, "ground_state": {"method": "r²SCAN", "program": "dft", "energy_above_hull_meV_per_atom": 42, "magnetic_order": "none"}, "notes_on_the_results": {"notes": ["Without the coupling, neither edge is a threefold level that lies clear of the other bands, so no split-off energy is given.", "The remaining notes are on the crystal's structure and ground state.", "The crystal's relaxation moved far from the starting structure."]}, "run_times": {"this_property": ["r²SCAN+SOC single point with band energies (16 atoms, 45 k-points, with a search for the band edges over many further k-points): 35 s on 16 vCPUs (Intel Xeon)."]}}